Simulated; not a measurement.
{"formula": "SrGaAsO", "space_group": "P6_3mc", "property": "band gap under pressure", "method": {"name": "r²SCAN, from cells of slightly less and more volume with the shape and atoms relaxed, at 0 K", "program": "dft", "known_error": "In our tests of r²SCAN on nine mostly stiff crystals without moments, the gap's dE/d ln V was on average 1.0 eV from the measured one and its dE/dP 7 meV per GPa, though a soft crystal's error per GPa can be many times that."}, "notes": ["The remaining notes are on the crystal's structure and ground state.", "The gap in r²SCAN is typically 20 to 30% too narrow, by our tests."], "structure": {"cell": {"a": 4.024, "c": 11.828}, "sites": [["Sr", "2b", "1/3", "2/3", 0], ["Ga", "2a", 0, 0, 0.2206], ["As", "2b", "1/3", "2/3", 0.2951], ["O", "2a", 0, 0, 0.0636]], "relaxed_in": "r²SCAN", "starting_structure": "a calculated one from the Alexandria database"}, "values": {"gap_slope_with_pressure_meV_per_GPa": 84.4, "gap_slope_with_log_volume_eV": -5.4, "least_direct_gap_slope_with_log_volume_eV": -5.4, "hydrostatic_bulk_modulus_GPa": 64.0}, "ground_state": {"method": "r²SCAN", "program": "dft", "energy_above_hull_meV_per_atom": 0, "band_gap_eV": 1.78, "magnetic_order": "none"}, "notes_on_the_results": {"notes": ["With 2% less and more volume (steps of 0.02 in ln V), and the shape and atoms relaxed, the pressure changes by +1.34 and −1.22 GPa, which is a bulk modulus of 64.0 GPa. Each 1% of volume changes a by 0.26% and c by 0.47%.", "The r²SCAN gap changes by +109 meV when squeezed and by −107 meV when stretched, so dE/d ln V is −5.40 eV and dE/dP is 84.4 meV per GPa.", "The gap stays direct, so the least direct gap has nearly the same slope."]}, "run_times": {"this_property": ["r²SCAN relaxation in a fixed cell, 5 runs (8 atoms, 324 k-points): from 22 s (2 steps) to 42 s (4 steps) on 4 vCPUs (AMD EPYC), summing to 2.6 min.", "r²SCAN single point with band energies, 3 runs (8 atoms, 72 k-points, bands at 40 k-points): 13 to 14 s each on 4 vCPUs (AMD EPYC), summing to 40 s.", "Together these used 13 vCPU-minutes."]}}